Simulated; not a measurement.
{"material": "amorphous SiO₂/largely crystalline HfO₂ with an oxide layer of 75% Sr and 25% Lu", "family": "dipole layers between amorphous silica and largely crystalline hafnia", "design": {"dopant": "Sr", "codopant": "Lu", "share": 25}, "added_cations_1e14_per_cm2": {"Lu": 1.81, "Sr": 5.44}, "method": "Learned potentials made this structure. NEP89 quenched the two films, and PET-MAD relaxed them, and then, with every mass set to 25 u, melted the middle of the stack at 5000 K, held it at 3200 K for 4.5 ps, cooled it to 1400 K in 9 ps and then to 100 K, and relaxed it. r²SCAN at 500 eV (PAW, Γ point, dipole correction) then relaxed it for up to 12 steps, towards 0.12 eV/Å. Atoms tagged 0 stayed where the potentials put them, and those tagged 2 moved as one body. The undoped stacks' and crystalline oxides' values were calculated beforehand in the DFT code, with the same PAW files. A threshold shift is the vacuum step of a blank, which is the same stack with a layer of HfO₂, less this stack's.", "check_against_measurements": "This method missed its check: for six elements, differences between mean shifts were 0.32 V off, where 0.25 was allowed and predicting no change gives 0.44. That supports a large change's direction, and not its size. The other quantities are unchecked. No measured shift was compared for Lu. Measured with Sr alone, in other stacks: the most negative of five caps of unknown dose (Kirsch et al., Applied Physics Letters, 2008), whose shifts were 0.25 to 0.6 V in size (Sivasubramani et al., VLSI Symposium 2007).", "limits": "There is no silicon channel, gate metal or fixed charge, and the layer was put at the interface by hand. The potentials have no explicit long-range electrostatics. PET-MAD's energies favour large dipoles more than r²SCAN's do, so it probably exaggerates differences between layers. The slab's free faces can set its gap. The melt's height is fixed by an assumed volume for each oxide, which the added thickness mostly repeats.", "note": "This is one small glass. Its step scatters from glass to glass by 0.6 to 1.2 V, depending on the layer, so only the mean of many is a prediction. A state's shares are as the DFT code divides it among the atoms, and another division would give other shares.", "zero_of_the_shifts": "The blank only adds HfO₂ to HfO₂, which should shift nothing, yet its vacuum step lies 0.26 ± 0.05 V from that of the stack with no layer, for an unknown cause. So the zero of these shifts is unsure by about that much, and those from the blank were mostly more negative than the measured ones.", "threshold_shift_of_all_cells_V": {"mean": -1.041, "standard_error": 0.085, "cells": 128, "mean_from_the_stack_with_no_layer": -0.776}, "r2SCAN": {"vacuum_step_hafnia_less_silica_eV": -1.279, "slab_gap_eV": 4.22, "highest_filled_state_shares": {"O": 0.95, "Si": 0.03, "Hf": 0.01, "Sr": 0.01, "Lu": 0.02}, "lowest_empty_state_shares": {"O": 0.44, "Si": 0.0, "Hf": 0.54, "Sr": 0.01, "Lu": 0.0}, "threshold_shift_V": -0.31, "largest_force_left_eV_per_angstrom": 0.086, "dopants": {"Lu": {"effective_coordination_number": 5.45, "oxygen_bond_angstrom": 2.233, "share_of_its_oxygens_on_Si": 0.42, "share_of_its_oxygens_on_Hf": 0.58}, "Sr": {"effective_coordination_number": 5.29, "oxygen_bond_angstrom": 2.586, "share_of_its_oxygens_on_Si": 0.4, "share_of_its_oxygens_on_Hf": 0.63}}, "Si_O_Si_bridges": 44, "oxygens_on_one_Si": 8, "O_O_bonds": 0}, "structure_from_the_learned_potentials": {"cell_angstrom": [10.5, 10.5, 29.0], "elements": "O Si O O Si O O O O O O O Si Si O O Si Si O O Si O O O O O O Si Si O Si Si O Si Si Si O Si O O O Si Si O O O O O Si Si O O Si Si O O O O O O Si O O O O Si O O O O Si O O O O Hf O O Hf O O O O O O O Hf O O O O O O Hf O O O O Hf O O O Hf Hf O O Hf Hf O O O O O O O O Hf O Hf O Hf Hf O Hf O Hf O Hf O Hf Hf O Hf O O Hf O Hf Hf O O Hf O Hf Sr O Sr O Sr O O Sr Lu O O Sr O Sr O O Lu", "tags": "11101010001001110000010010011111101100010101111100010010000101001011001012222211221111222121212211221211112221111112122212222121211121212221121111111111111111111", "positions_angstrom": [[2.285, 5.429, 9.973], [1.862, 6.598, 10.97], [0.035, 1.262, 10.067], [10.174, 3.996, 5.202], [4.884, 1.333, 11.501], [6.128, 1.006, 5.68], [5.421, 1.434, 9.976], [4.032, 7.667, 8.304], [0.287, 7.834, 7.518], [8.171, 8.088, 7.868], [6.191, 7.893, 12.148], [9.475, 1.37, 5.594], [5.433, 10.312, 6.574], [3.058, 4.114, 9.472], [9.616, 9.155, 9.862], [3.522, 6.438, 14.592], [9.619, 8.668, 8.268], [2.504, 10.096, 6.836], [2.319, 4.42, 5.581], [2.261, 8.677, 6.034], [0.765, 8.012, 5.974], [7.057, 6.91, 9.989], [1.303, 0.606, 6.463], [10.314, 9.224, 5.363], [8.441, 6.476, 12.37], [5.412, 8.695, 6.257], [7.575, 3.194, 5.504], [3.273, 4.762, 14.372], [5.024, 8.997, 12.013], [4.409, 4.0, 10.359], [7.053, 6.596, 11.601], [9.256, 0.28, 10.301], [10.145, 3.983, 9.763], [4.936, 7.294, 6.999], [5.067, 4.115, 11.835], [0.552, 2.771, 10.407], [6.409, 2.52, 7.806], [6.594, 1.3, 8.868], [6.242, 6.45, 7.446], [2.03, 2.887, 9.713], [8.523, 5.543, 8.426], [2.966, 7.574, 13.539], [10.264, 0.127, 6.247], [8.025, 1.026, 9.516], [0.44, 3.055, 11.989], [5.73, 2.632, 12.185], [3.948, 4.404, 12.925], [8.88, 0.115, 11.839], [9.132, 2.937, 5.911], [0.816, 5.0, 5.834], [6.099, 10.469, 8.057], [1.913, 7.947, 10.044], [6.217, 2.586, 6.181], [9.75, 4.507, 8.3], [0.51, 6.373, 11.773], [9.269, 3.171, 7.515], [0.504, 5.069, 7.432], [4.152, 6.164, 6.123], [0.719, 6.55, 5.27], [4.221, 9.014, 10.581], [3.755, 4.588, 6.354], [9.771, 5.612, 15.063], [2.544, 9.824, 8.428], [3.454, 4.271, 7.917], [3.006, 6.86, 12.095], [7.463, 6.754, 8.439], [6.221, 5.219, 11.842], [5.661, 0.002, 12.164], [3.888, 0.28, 6.434], [4.923, 3.544, 5.855], [3.21, 8.637, 9.34], [9.679, 10.195, 7.71], [6.722, 0.994, 19.67], [2.716, 2.492, 21.778], [10.49, 2.484, 21.972], [4.12, 7.734, 22.268], [2.748, 0.735, 23.729], [8.0, 0.736, 23.729], [0.562, 1.63, 18.413], [0.107, 10.493, 17.251], [10.484, 5.98, 21.977], [7.994, 4.235, 23.743], [1.681, 3.167, 19.157], [7.632, 8.376, 15.546], [6.64, 4.664, 19.309], [10.419, 10.443, 14.425], [9.367, 4.231, 22.268], [2.744, 4.232, 23.738], [0.309, 0.729, 23.787], [1.717, 4.37, 14.172], [2.707, 5.978, 21.781], [10.382, 2.813, 16.955], [7.957, 5.978, 21.782], [8.231, 5.996, 19.601], [7.967, 2.494, 21.782], [10.491, 9.479, 21.969], [5.946, 0.806, 15.668], [9.401, 1.573, 19.511], [1.458, 2.483, 23.36], [7.997, 7.732, 23.733], [10.362, 8.124, 16.665], [5.555, 7.738, 23.798], [8.785, 6.913, 16.143], [8.963, 3.919, 16.147], [0.833, 10.283, 19.736], [1.653, 8.036, 18.777], [4.12, 4.235, 22.267], [6.709, 2.486, 23.365], [5.236, 9.483, 21.976], [4.04, 4.35, 20.122], [9.577, 7.528, 20.103], [5.125, 9.62, 17.998], [7.634, 2.932, 17.437], [4.641, 2.437, 17.878], [8.199, 9.358, 18.504], [0.305, 7.732, 23.793], [5.041, 6.106, 19.564], [5.56, 0.735, 23.79], [9.372, 7.73, 22.265], [5.553, 4.235, 23.796], [7.78, 2.668, 19.494], [4.126, 0.737, 22.264], [2.745, 7.731, 23.735], [6.704, 5.984, 23.368], [5.241, 2.487, 21.975], [1.05, 9.544, 15.636], [5.233, 5.986, 21.982], [2.719, 9.566, 19.615], [2.714, 9.482, 21.78], [10.294, 8.888, 18.669], [6.538, 9.542, 19.515], [9.201, 4.288, 20.161], [1.457, 9.479, 23.36], [7.256, 5.422, 16.125], [7.966, 9.482, 21.78], [3.464, 2.435, 19.514], [0.303, 4.23, 23.794], [9.377, 0.731, 22.262], [6.707, 9.483, 23.362], [4.04, 0.612, 20.258], [2.836, 0.03, 15.674], [1.453, 5.979, 23.364], [6.663, 7.372, 19.63], [4.409, 0.663, 16.837], [5.408, 7.614, 15.92], [3.373, 1.35, 11.901], [9.867, 8.501, 12.556], [4.112, 8.74, 13.372], [7.543, 1.398, 13.365], [8.865, 3.161, 14.371], [1.587, 8.201, 14.072], [1.211, 5.601, 19.634], [5.676, 4.175, 16.969], [9.209, 5.889, 17.875], [4.138, 4.037, 15.502], [1.783, 1.811, 13.589], [2.626, 0.788, 18.28], [8.189, 0.133, 16.448], [4.043, 7.834, 20.149], [4.73, 6.008, 17.678], [10.241, 4.816, 13.114]]}, "structure_after_r2SCAN": {"cell_angstrom": [10.5, 10.5, 29.0], "elements": "O Si O O Si O O O O O O O Si Si O O Si Si O O Si O O O O O O Si Si O Si Si O Si Si Si O Si O O O Si Si O O O O O Si Si O O Si Si O O O O O O Si O O O O Si O O O O Si O O O O Hf O O Hf O O O O O O O Hf O O O O O O Hf O O O O Hf O O O Hf Hf O O Hf Hf O O O O O O O O Hf O Hf O Hf Hf O Hf O Hf O Hf O Hf Hf O Hf O O Hf O Hf Hf O O Hf O Hf Sr O Sr O Sr O O Sr Lu O O Sr O Sr O O Lu", "tags": "11101010001001110000010010011111101100010101111100010010000101001011001012222211221111222121212211221211112221111112122212222121211121212221121111111111111111111", "positions_angstrom": [[2.244, 5.456, 9.946], [1.897, 6.662, 10.931], [0.039, 1.275, 10.037], [10.174, 3.996, 5.202], [4.914, 1.383, 11.477], [6.128, 1.006, 5.68], [5.414, 1.479, 9.948], [4.032, 7.667, 8.304], [0.287, 7.834, 7.518], [8.171, 8.088, 7.868], [6.361, 8.004, 12.118], [9.475, 1.37, 5.594], [5.433, 10.312, 6.574], [3.042, 4.15, 9.459], [9.613, 9.16, 9.859], [3.653, 6.492, 14.51], [9.619, 8.668, 8.268], [2.504, 10.096, 6.836], [2.319, 4.42, 5.581], [2.261, 8.677, 6.034], [0.765, 8.012, 5.974], [6.995, 6.887, 9.964], [1.303, 0.606, 6.463], [10.314, 9.224, 5.363], [8.47, 6.378, 12.249], [5.412, 8.695, 6.257], [7.575, 3.194, 5.504], [3.31, 4.841, 14.352], [5.148, 9.068, 11.944], [4.406, 4.073, 10.325], [7.057, 6.61, 11.568], [9.271, 0.283, 10.294], [10.141, 3.986, 9.765], [4.936, 7.294, 6.999], [5.018, 4.174, 11.811], [0.574, 2.772, 10.382], [6.409, 2.52, 7.806], [6.594, 1.3, 8.868], [6.242, 6.45, 7.446], [2.043, 2.898, 9.684], [8.523, 5.543, 8.426], [3.079, 7.608, 13.452], [10.264, 0.127, 6.247], [8.021, 1.025, 9.526], [0.502, 3.093, 11.953], [5.734, 2.715, 12.128], [3.859, 4.351, 12.883], [8.914, 0.149, 11.838], [9.132, 2.937, 5.911], [0.816, 5.0, 5.834], [6.099, 10.469, 8.057], [1.962, 8.008, 10.032], [6.217, 2.586, 6.181], [9.75, 4.507, 8.3], [0.538, 6.524, 11.726], [9.269, 3.171, 7.515], [0.504, 5.069, 7.432], [4.152, 6.164, 6.123], [0.719, 6.55, 5.27], [4.315, 9.048, 10.538], [3.755, 4.588, 6.354], [9.962, 5.954, 14.804], [2.544, 9.824, 8.428], [3.454, 4.271, 7.917], [3.085, 6.865, 12.026], [7.463, 6.754, 8.439], [6.102, 5.343, 11.918], [5.744, 0.079, 12.118], [3.888, 0.28, 6.434], [4.923, 3.544, 5.855], [3.257, 8.67, 9.331], [9.679, 10.195, 7.71], [7.07, 1.269, 19.454], [3.074, 2.796, 21.472], [10.849, 2.787, 21.666], [4.478, 8.037, 21.962], [3.107, 1.039, 23.423], [8.358, 1.039, 23.423], [0.923, 1.937, 18.163], [0.463, 10.781, 17.027], [10.842, 6.284, 21.671], [8.352, 4.538, 23.437], [2.021, 3.505, 18.854], [8.029, 8.668, 15.084], [6.956, 4.96, 19.032], [10.702, 10.647, 14.296], [9.725, 4.534, 21.962], [3.102, 4.536, 23.432], [0.668, 1.032, 23.481], [1.742, 4.509, 14.212], [3.066, 6.282, 21.475], [10.702, 3.039, 16.665], [8.316, 6.282, 21.476], [8.565, 6.256, 19.305], [8.325, 2.798, 21.476], [10.849, 9.782, 21.663], [6.274, 1.084, 15.394], [9.723, 1.855, 19.214], [1.816, 2.787, 23.054], [8.355, 8.035, 23.427], [10.587, 8.39, 16.532], [5.914, 8.042, 23.492], [9.028, 7.2, 15.925], [9.294, 4.214, 16.01], [1.219, 10.64, 19.491], [1.989, 8.403, 18.463], [4.478, 4.538, 21.961], [7.067, 2.79, 23.059], [5.595, 9.787, 21.67], [4.381, 4.662, 19.823], [9.923, 7.788, 19.777], [5.399, 9.953, 17.745], [7.931, 3.243, 17.181], [5.068, 2.688, 17.676], [8.501, 9.674, 18.208], [0.664, 8.035, 23.487], [5.381, 6.416, 19.258], [5.918, 1.038, 23.484], [9.73, 8.033, 21.959], [5.911, 4.538, 23.49], [8.1, 2.944, 19.241], [4.484, 1.04, 21.958], [3.103, 8.035, 23.429], [7.062, 6.287, 23.062], [5.6, 2.791, 21.669], [1.355, 9.73, 15.463], [5.592, 6.29, 21.676], [3.092, 9.889, 19.307], [3.073, 9.786, 21.474], [10.614, 9.247, 18.46], [6.84, 9.834, 19.232], [9.533, 4.562, 19.878], [1.815, 9.782, 23.054], [7.429, 5.842, 15.904], [8.325, 9.785, 21.474], [3.806, 2.75, 19.235], [0.661, 4.534, 23.488], [9.735, 1.034, 21.956], [7.065, 9.787, 23.056], [4.392, 0.926, 19.961], [3.133, 0.23, 15.461], [1.811, 6.282, 23.058], [7.021, 7.663, 19.312], [4.724, 0.967, 16.557], [5.74, 7.82, 15.488], [3.412, 1.359, 11.876], [9.792, 8.545, 12.651], [4.261, 8.746, 13.302], [7.631, 1.643, 13.232], [8.997, 3.446, 14.233], [1.736, 8.29, 13.983], [1.586, 5.938, 19.293], [5.952, 4.452, 16.725], [9.499, 5.98, 17.562], [4.243, 4.105, 15.433], [1.924, 2.011, 13.579], [2.964, 1.152, 17.988], [8.61, 0.43, 16.131], [4.402, 8.151, 19.843], [5.005, 6.297, 17.39], [10.236, 4.919, 12.94]]}, "run_times": ["melt and quench of 2 cells with the learned potential PET-MAD, 64 runs (161 atoms): 2,335 to 5,266 s each on 4 vCPUs (AMD EPYC, Intel Xeon).", "r²SCAN relaxation, 128 runs (161 atoms): 110 to 1,275 s each on 16 vCPUs (AMD EPYC, Intel Xeon).", "HSE06 single point, 4 runs (161 atoms): 382 to 676 s each on 16 vCPUs (AMD EPYC)."]}